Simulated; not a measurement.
{"formula": "Zn3(AsO4)2·8H2O", "space_group": "C2/m", "property": "Seebeck coefficient against doping and temperature", "of": {"carriers": "electrons"}, "method": {"name": "Boltzmann equation at a constant relaxation time, on r²SCAN's bands with spin–orbit coupling and without rVV10", "program": "The DFT code and BoltzTraP2 26.3.1", "known_error": "In our only tests with gaps over 1 eV in r²SCAN, on three oxides and TiCoSb, whose gaps reach 2.2 eV, it fell short of all 14 measured coefficients, typically by a third."}, "notes": ["BoltzTraP2 interpolated the bands from 122 k-points that symmetry leaves distinct, and misses further points near the edges by about 1 meV.", "Each mass is that of one parabolic band with as many electrons and the same conductivity or Seebeck coefficient.", "The values without an axis are for grains of all orientations side by side. In so low a symmetry the axes are the conductivity's principal ones, which are found anew at each doping and temperature.", "While one sign of carrier conducts, the coefficient depends on how the relaxation time changes with energy, and not on its length. The second set of values has scattering in proportion to the density of states, which in doped crystals missed measurements by more, nearly always falling short, and sometimes had the wrong sign.", "The highest power factor is sought among the dopings of 10¹⁷ to 10²¹ per cm³ that give the coefficient the carriers' own sign, and leave the Fermi level within 0.5 eV of the gap.", "Doping only moves the Fermi level in the static crystal's bands, which is crude at 10²¹ per cm³. Phonon drag and polarons are left out, and whether the crystal can be so doped or so heated isn't calculated.", "The remaining notes are on the crystal's structure and ground state.", "The gap in r²SCAN+rVV10 is typically 20 to 30% too narrow, by our tests."], "caution": "Some of these results are doubtful; see the notes after them.", "structure": {"cell": {"a": 10.18, "b": 13.063, "c": 4.724, "beta": 105.2}, "sites": [["Zn", "2a", 0, 0, 0], ["Zn", "4g", 0, 0.3816, 0], ["H", "8j", 0.0346, 0.2132, 0.2813], ["H", "8j", 0.1224, 0.083, 0.64], ["H", "8j", 0.1261, 0.2965, 0.4869], ["H", "8j", 0.1879, 0.1322, 0.9509], ["As", "4i", 0.315, 0, 0.3742], ["O", "4i", 0.1474, 0, 0.3804], ["O", "4i", 0.4063, 0, 0.7279], ["O", "8j", 0.0992, 0.1176, 0.8077], ["O", "8j", 0.1003, 0.2684, 0.2865], ["O", "8j", 0.159, 0.3895, 0.7901]], "relaxed_in": "r²SCAN+rVV10", "starting_structure": "a measured one from the Crystallography Open Database"}, "values": {"net_doping_per_cm3": [1e+18, 1e+19, 1e+20, 1e+21], "seebeck_coefficient_microvolt_per_K": {"300 K": [-388, -199, -61, null], "600 K": [-478, -283, -113, null], "900 K": [-532, -335, -154, null]}, "seebeck_coefficient_with_scattering_by_density_of_states_microvolt_per_K": {"300 K": [-338, -156, -38, null], "600 K": [-429, -236, -76, null], "900 K": [-480, -285, -110, null]}, "seebeck_coefficient_by_axis_microvolt_per_K": {"best conducting": {"300 K": [-388, -199, -61, null], "600 K": [-479, -284, -114, null], "900 K": [-533, -337, -156, null]}, "second": {"300 K": [-388, -199, -61, null], "600 K": [-478, -284, -114, null], "900 K": [-532, -336, -154, null]}, "third": {"300 K": [-388, -198, -60, null], "600 K": [-477, -282, -112, null], "900 K": [-530, -333, -151, null]}}, "conductivity_over_relaxation_time_1e18_per_ohm_m_s": {"300 K": [0.063, 0.62, 5.9, null], "600 K": [0.061, 0.61, 5.8, null], "900 K": [0.059, 0.59, 5.7, null]}, "conductivity_over_relaxation_time_by_axis_1e18_per_ohm_m_s": {"best conducting": {"300 K": [0.069, 0.68, 6.5, null], "600 K": [0.067, 0.67, 6.4, null], "900 K": [0.065, 0.65, 6.3, null]}, "second": {"300 K": [0.062, 0.62, 5.9, null], "600 K": [0.06, 0.6, 5.8, null], "900 K": [0.059, 0.58, 5.6, null]}, "third": {"300 K": [0.058, 0.57, 5.4, null], "600 K": [0.056, 0.55, 5.2, null], "900 K": [0.053, 0.53, 5.1, null]}}, "fermi_level_above_the_conduction_band_bottom_eV": {"300 K": [-0.05, 0.02, 0.17, null], "600 K": [-0.16, -0.03, 0.16, null], "900 K": [-0.29, -0.1, 0.13, null]}, "conductivity_mass_in_electron_masses": {"300 K": [0.45, 0.45, 0.48, null], "600 K": [0.46, 0.46, 0.49, null], "900 K": [0.48, 0.48, 0.5, null]}, "seebeck_mass_in_electron_masses": {"300 K": [0.44, 0.44, 0.45, null], "600 K": [0.44, 0.45, 0.45, null], "900 K": [0.45, 0.45, 0.46, null]}, "highest_power_factor_over_relaxation_time_1e10_W_per_m_K2_s": {"300 K": 2.8, "600 K": 7.6, "900 K": 14}, "doping_at_that_power_factor_per_cm3": {"300 K": 3e+19, "600 K": 7e+19, "900 K": 1e+20}, "seebeck_coefficient_at_that_power_factor_microvolt_per_K": {"300 K": -131, "600 K": -135, "900 K": -139}, "gap_of_these_bands_eV": 4.03}, "ground_state": {"method": "r²SCAN+rVV10", "program": "dft", "energy_above_hull_meV_per_atom": 0, "magnetic_order": "none"}, "notes_on_the_results": {"notes": ["The bands have a gap of 4.03 eV, against a gap of 4.03 eV without spin–orbit coupling.", "Within 0.3 eV of their bottom, the conduction bands have minima at Γ (one valley).", "A null Seebeck coefficient at one doping is where the Fermi level would lie over 0.5 eV beyond the gap, which wasn't calculated.", "The remaining notes are on the crystal's structure and ground state.", "Learned potentials relaxed some other structures of this formula and put them higher, and DFT didn't calculate them, so one may still be lower."]}, "run_times": {"this_property": ["r²SCAN single point (37 atoms, 36 k-points): 15 s on 4 vCPUs (AMD EPYC).", "r²SCAN single point (37 atoms, 144 k-points): 11 s on 16 vCPUs (AMD EPYC).", "r²SCAN single point with band energies, 3 runs (37 atoms, 36 k-points): from 6 s (bands at 15 k-points) to 12 s (bands at 92 k-points) on 16 vCPUs (AMD EPYC), summing to 25 s.", "r²SCAN+SOC single point with band energies, 3 runs (37 atoms, 36 k-points): from 46 s (bands at 35 k-points) to 56 s (bands at 80 k-points) on 16 vCPUs (Intel Xeon), summing to 2.6 min.", "BoltzTraP2, band interpolation and Boltzmann transport (37 atoms, 12 bands, 122 irreducible k-points): 6 s on 4 vCPUs (AMD EPYC).", "BoltzTraP2, band interpolation and search for valleys (37 atoms, 12 bands, 122 irreducible k-points): 3 s on 4 vCPUs (AMD EPYC).", "Together these used 52 vCPU-minutes."]}}